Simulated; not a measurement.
{"formula": "Ag8Ga2Sn", "space_group": "Imm2", "property": "relaxed structure and formation energy", "method": {"name": "r²SCAN", "program": "dft", "known_error": "On alloys and other crystals with few anions or none in our tests, it missed measured formation enthalpies by 0.05 eV per atom and volumes by 1.5% on average. Its competing phases and elements may have used any of our builds. Put on one zero, their energies agreed within 0.13 meV per atom in nine of ten, but about one magnetic run in fifty ended in another state."}, "notes": ["The values with spin–orbit coupling rest on a further run, with no atom moved. All the others leave it out.", "The hull is built from a list of measured and predicted phases of these elements, in the same method. Most of those were relaxed by a learned potential and then loosely by DFT, which in a few left the potential's cell as it was.", "In our tests the cohesive energies of 22 transition metals missed by 0.4 eV per atom on average, and a compound carries its elements' errors in proportion.", "The states at the Fermi level are averaged over about 0.1 eV.", "A label such as Ag1 counts that element's sites, in the structure's order.", "The formation energy is relative to fcc Ag, α-Ga and grey Sn.", "Our list of phases has no other structure of this formula, so none was compared.", "r²SCAN puts grey tin, the reference for Sn, about 0.1 eV per atom too far below white tin, the metal (against the real difference in Mehl et al., arXiv:2010.07168). So a metal's formation energy can be about 0.1 eV too high for each Sn atom, as our fit to measured intermetallics also finds, with a wide scatter. That changes its energy above the hull only where elemental Sn is a competing phase."], "structure": {"cell": {"a": 4.475, "b": 13.255, "c": 6.697}, "sites": [["Ag", "2a", 0, 0, 0], ["Ag", "2b", 0, 0.5, 0.2287], ["Ag", "4d", 0, 0.1661, 0.7181], ["Ag", "4d", 0, 0.1945, 0.1837], ["Ag", "4d", 0, 0.3609, 0.9127], ["Ga", "4d", 0, 0.3456, 0.4776], ["Sn", "2a", 0, 0, 0.4267]], "relaxed_in": "r²SCAN", "before_relaxation": {"source": "a calculated one from the Alexandria database", "space_group": "C2", "cell": {"a": 14.052, "b": 6.832, "c": 4.49, "beta": 107.72}, "sites": [["Ag", "2a", 0, 0, 0], ["Ag", "2b", 0, 0.2723, 0.5], ["Ag", "4c", 0.1406, 0.5847, 0.6395], ["Ag", "4c", 0.1646, 0.2839, 0.1687], ["Ag", "4c", 0.1944, 0.8154, 0.192], ["Ga", "4c", 0.1541, 0.022, 0.6536], ["Sn", "2a", 0, 0.5776, 0]]}}, "values": {"formation_energy_eV_per_atom": 0.038, "energy_above_hull_meV_per_atom": 50, "cohesive_energy_eV_per_atom": 2.86, "band_gap_eV": 0.0, "states_at_fermi_level_per_eV_per_atom": 0.27, "unenhanced_sommerfeld_coefficient_mJ_per_K2_per_mol_of_atoms": 0.64, "density_g_per_cm3": 9.37, "volume_Å3_per_atom": 18.06, "magnetic_order": "none", "formation_energy_with_spin_orbit_eV_per_atom": 0.038, "band_gap_with_spin_orbit_eV": 0.0, "states_at_fermi_level_with_spin_orbit_per_eV_per_atom": 0.27, "dimensions_of_bonding": 3, "is_polar": true, "nearest_neighbours_Å": {"Ag–Ga": 2.64, "Ag–Ag": 2.81, "Ag–Sn": 2.86}, "neighbours": {"Ag1": "6 Ag (2 at 2.86, 2 at 2.88 and 2 at 2.90 Å), 1 Sn at 2.86 Å and 4 Ga at 3.04 Å", "Ag2": "2 Ga at 2.64 Å, 8 Ag (2 at 2.81, 2 at 2.88 and 4 at 3.14 Å) and 2 Sn at 3.02 Å [cuboctahedron]", "Ag3": "3 Ga (2 at 2.84 and 1 at 2.87 Å), 9 Ag at 2.89 to 3.14 Å and 1 Sn at 2.94 Å", "Ag4": "3 Ga (2 at 2.68 and 1 at 2.81 Å), 7 Ag at 2.81 to 3.14 Å and 1 Sn at 3.05 Å", "Ag5": "7 Ag at 2.81 to 3.05 Å, 2 Sn at 2.90 Å and 1 Ga at 2.92 Å", "Ga": "10 Ag at 2.64 to 3.04 Å", "Sn": "11 Ag at 2.86 to 3.05 Å"}, "lowest_mixture_of_other_formulas": [{"formula": "Ag7Ga2", "space_group": "P-62m", "share_of_atoms": 0.818, "formation_energy_eV_per_atom": -0.014, "structure_is_by_analogy": true}, {"formula": "Ag", "share_of_atoms": 0.091}, {"formula": "Sn", "share_of_atoms": 0.091}], "energy_above_that_mixture_meV_per_atom": 50}, "notes_on_the_results": {"notes": ["DFT reaches this structure both by itself and after a learned potential has taken the relaxation's first steps. No distortion of lower symmetry was looked for, except any that an order of spins or orbitals brings, so the crystal may be unstable against one.", "The crystal's relaxation began in space group C2 with 11 atoms in the primitive cell, and ended within 0.03 Å of the higher symmetry of space group Imm2.", "No lower state came from starting with parallel spins."]}, "run_times": {"relaxation_and_ground_state": ["The learned potential PET-MAD, first guess at the structure, which DFT may not use (11 atoms): 9 s on 4 vCPUs (Intel Xeon).", "r²SCAN single point, 6 runs (11 atoms): from 11 s (160 k-points, light settings) to 50 s (432 k-points) on 4 vCPUs, summing to 2.7 min.", "r²SCAN relaxation, 3 runs (11 atoms): from 10 s (64 k-points, 5 steps) to 27 s (192 k-points, 7 steps) on 16 vCPUs (AMD EPYC), summing to 55 s.", "r²SCAN single point with band energies (11 atoms, 243 k-points, bands at 193 k-points): 24 s on 16 vCPUs (AMD EPYC).", "r²SCAN single point with density of states (11 atoms, 135 k-points, 1,080-point k-mesh for the density of states): 21 s on 16 vCPUs (AMD EPYC).", "r²SCAN+SOC single point with density of states (11 atoms, 135 k-points, 1,080-point k-mesh for the density of states): 64 s on 16 vCPUs (AMD EPYC).", "Together these used 55 vCPU-minutes."]}}